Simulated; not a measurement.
{"formula": "Ba2LaAg3O6", "space_group": "P4/mmm", "property": "plasma frequency and Fermi velocity", "method": {"name": "r²SCAN", "program": "The DFT code and BoltzTraP2 26.3.1", "known_error": "In our tests on 28 metals, its plasma frequencies missed the measured ones by 13% in the median and were mostly too high, most of all in the magnets Fe and FeSn, at 1.7 and 2.6 times the measured."}, "notes": ["BoltzTraP2 interpolated the bands from 243 irreducible k-points. The sums over the Fermi surface are at 300 K, without spin–orbit coupling. The plasma frequency is Drude's, unscreened. All electrons are taken to have one mean free path λ, which isn't calculated. Correlations that make electrons heavier are left out."], "caution": "The crystal's structure or ground state is in some doubt; see the notes after the results.", "structure": {"cell": {"a": 4.118, "c": 12.474}, "sites": [["Ag", "1a", 0, 0, 0], ["Ag", "2g", 0, 0, 0.3626], ["Ba", "2h", 0.5, 0.5, 0.2007], ["La", "1d", 0.5, 0.5, 0.5], ["O", "2g", 0, 0, 0.162], ["O", "4i", 0, 0.5, 0.3766]], "relaxed_in": "r²SCAN", "starting_structure": "a calculated one from the Alexandria database"}, "values": {"plasma_frequency_eV": 3.13, "rms_fermi_velocity_1e5_m_per_s": 7.59, "resistivity_times_mean_free_path_1e-16_ohm_m2": 39.4, "lowest_plasma_frequency_eV": 0.31, "highest_plasma_frequency_eV": 3.83, "resistivity_times_mean_free_path_along_best_axis_1e-16_ohm_m2": 26.4, "resistivity_times_mean_free_path_along_worst_axis_1e-16_ohm_m2": null}, "ground_state": {"method": "r²SCAN", "program": "dft", "energy_above_hull_meV_per_atom": 81, "magnetic_order": "none"}, "notes_on_the_results": {"notes": ["The plasma frequency is 3.83 eV in the ab plane and 0.31 along c, with a root mean square of 3.13. On their own k-mesh, these sums have 0.12 states per eV and atom at the Fermi level.", "The resistivity times λ is 26.4 × 10⁻¹⁶ Ω m² in the ab plane and 2400 along c, with a harmonic mean of 39.4. A product of over 999 isn't given as a value, since it is only rough, and the k-mesh's noise can make it far too low.", "The remaining notes are on the crystal's structure and ground state.", "By the formula's charges, there are holes on its Ag or its anions, which r²SCAN may spread too far. So the real crystal may have moments or a gap, as most other salts with such holes do in our calculations."]}, "run_times": {"this_property": ["r²SCAN single point with band energies (12 atoms, 196 k-points, bands at 50 k-points): 13 s on 4 vCPUs (AMD EPYC).", "r²SCAN single point with band energies, 4 runs (12 atoms, 196 k-points): from 7 s (bands at 105 k-points) to 18 s (bands at 320 k-points) on 16 vCPUs, summing to 48 s.", "BoltzTraP2, band interpolation and Boltzmann transport, 3 runs (12 atoms, 2 bands): from 3 s (50 irreducible k-points) to 5 s (243 irreducible k-points) on 4 vCPUs (AMD EPYC), summing to 12 s.", "Together these used 14 vCPU-minutes."]}}